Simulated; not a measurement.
{"formula": "BaNp2F11", "space_group": "Ima2", "property": "electric field gradients and quadrupole couplings", "method": {"name": "r²SCAN+U (U = 1 eV on Np)", "program": "dft", "known_error": "In our tests on 74 crystals, none a known magnet or with a U, 83 quadrupole couplings lay typically 10% from the measured ones, but small ones can be far off, and in four salts with nearly degenerate d orbitals Fe's Mössbauer splittings were mostly 1.6 to 3 times too large."}, "notes": ["The gradients are for atoms at rest. Vzz is the tensor's principal value of largest size. A coupling is the size of eQVzz/h, for the isotope's tabulated quadrupole moment Q (Stone, IAEA, INDC(NDS)-0833, 2021). A site's number counts its element's sites in the structure's order.", "Spin–orbit coupling is left out, which can move the gradients at and beside Np. In our tests it moved some heavy elements' by next to nothing, and Bi's in Bi₂Se₃ by over half.", "The gradients are those of the magnetic state, whose order, uneven filling of the orbitals or slight distortion can give a site a gradient or an asymmetry that the structure's symmetry forbids. Where it makes a site's atoms differ, the largest is given. An NQR line leaves out the hyperfine field of that order, which would split it.", "The remaining notes are on the crystal's structure and ground state.", "The ground state's moments on neptunium are the spins alone, without the orbital moments that spin–orbit coupling brings. The real moments on neptunium, and their order, may be quite different, or they may vanish.", "The ground state's two gaps alone don't show whether spin–orbit coupling has inverted the bands.", "With spin–orbit coupling a gap in r²SCAN+U is usually too narrow, unless the bands are inverted, so it needn't be nearer the real one than the gap without.", "r²SCAN+U can choose the wrong magnetic order, or give one to a crystal that really has none.", "With a U, an order of the f orbitals can distort a crystal far more than it really does."], "caution": "Some of these results are doubtful; see the notes after them.", "values": {"sites": {"Ba": {"Vzz_1e21_V_per_m2": 9.64, "asymmetry": 0.44, "Vzz_axis": "at 78° to its shortest bond (to F)", "isotope": "137Ba", "quadrupole_coupling_size_MHz": 55.0, "highest_NQR_line_MHz": 28.4}, "Np1": {"Vzz_1e21_V_per_m2": null}, "Np2": {"Vzz_1e21_V_per_m2": null}, "F1": {"Vzz_1e21_V_per_m2": 8.56, "asymmetry": 0.4}, "F2": {"Vzz_1e21_V_per_m2": 7.28, "asymmetry": 0.34}, "F3": {"Vzz_1e21_V_per_m2": 8.23, "asymmetry": 0.13}, "F4": {"Vzz_1e21_V_per_m2": 4.66, "asymmetry": 0.27}, "F5": {"Vzz_1e21_V_per_m2": 6.82, "asymmetry": 0.12}, "F6": {"Vzz_1e21_V_per_m2": 4.58, "asymmetry": 0.18}, "F7": {"Vzz_1e21_V_per_m2": 6.64, "asymmetry": 0.08}}}, "structure": {"cell": {"a": 12.212, "b": 8.495, "c": 10.698}, "sites": [["Ba", "4a", 0, 0, 0], ["Np", "4b", 0.25, 0.1406, 0.3268], ["Np", "4b", 0.25, 0.6481, 0.1857], ["F", "4b", 0.25, 0.0063, 0.5078], ["F", "4b", 0.25, 0.1407, 0.7299], ["F", "4b", 0.25, 0.6274, 0.7977], ["F", "8c", 0.1185, 0.5876, 0.3117], ["F", "8c", 0.1257, 0.093, 0.2004], ["F", "8c", 0.1264, 0.7288, 0.5807], ["F", "8c", 0.1287, 0.2482, 0.432]], "relaxed_in": "r²SCAN+U (U = 1 eV on Np)", "starting_structure": "a calculated one from the Alexandria database"}, "ground_state": {"method": "r²SCAN+U", "program": "dft", "energy_above_hull_meV_per_atom": 11, "magnetic_order": "ferromagnetic", "kind_of_order_is_decided_in_this_method": false}, "notes_on_the_results": {"notes": ["In 10²¹ V/m², Vzz comes out as +12.9 (asymmetry 0.99) at Np1 and +28.8 (asymmetry 0.34) at Np2. That isn't given as a value, since the f shell may be partly filled, and this calculation can't be relied on for which of its orbitals are filled.", "Where the asymmetry is near 1, Vzz's sign and axis say little.", "The remaining notes are on the crystal's structure and ground state.", "The crystal's relaxation began in space group Ibam with 28 atoms in the primitive cell, and didn't keep that symmetry.", "The magnetic order is undecided, since the lowest states are too close to rank with confidence.", "The electrons with a U may settle in several states, and this is the lowest that a search found in this cell."]}, "run_times": {"this_property": ["r²SCAN+U single point with electric field gradients (28 atoms, 96 k-points, spin-polarised): 2.4 min on 16 vCPUs (Intel Xeon)."]}}